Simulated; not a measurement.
{"property": "core-level binding energies and their shifts (XPS)", "surface": "hydroxylated α-Al₂O₃(0001), with 15.3 bridging OH per nm²", "species": "What this step leaves on the surface.", "step": "Later ligand exchange, on hydroxylated α-Al₂O₃(0001), with 15.3 bridging OH per nm²: first HfCl₄ binds at O–H and loses Cl as HCl; and in this step the grafted group loses Cl as HCl to another O–H", "equation": "O–H* + O–HfCl₃* → (O)₂HfCl₂* + HCl", "notation": "A star marks what is bound to the surface. The atoms before a grafted atom count the surface's hydrogens that its ligands have taken, and it may be bonded to more.", "molecules": ["HfCl₄, hafnium tetrachloride", "HCl, hydrogen chloride"], "structure_from": "r²SCAN+rVV10 in our DFT code relaxed it, after a search with a learned potential. In that functional the step's energy is +1.58 eV, where a negative one is downhill. That doesn't show that the step occurs, and the product may have lower forms.", "series": ["Core levels after a step on several surfaces: first HfCl₄ binds at X–H and loses Cl as HCl; and in this step the grafted group loses Cl as HCl to another X–H, changing the surface", "Core levels after a step on hydroxylated α-Al₂O₃(0001), with 15.3 bridging OH per nm²: first MCl₄ binds at O–H and loses Cl as HCl; and in this step the grafted group loses Cl as HCl to another O–H, changing the central atom M", "Core levels after a step on hydroxylated α-Al₂O₃(0001), with 15.3 bridging OH per nm²: first HfL₄ binds at O–H and loses L as HL; and in this step the grafted group loses L as HL to another O–H, changing the ligand L", "Core levels after a step on hydroxylated α-Al₂O₃(0001), with 15.3 bridging OH per nm²: HfCl₄ loses one Cl after another, the first as it arrives from the gas, changing the number of ligands already lost"], "slab": "The slab was cut from the bulk crystal, with 4 Al–O₃–Al layers, of which the lowest is held. Each outer Al was replaced by three H. Its back is bare and relaxed. Here its cell has 49 Al, 84 O, 19 H, Hf and 2 Cl in all, on 1.37 nm², which makes 0.73 of the added species per nm².", "definition": "A binding energy is the energy that takes one electron out of that atom's core shell, with the other electrons relaxed and the nuclei held, as in the main line of an X-ray photoelectron spectrum (XPS). It counts from the clean face's vacuum level, with the substrate's own lines held where they are on the clean face, as spectra are aligned in practice. A measured spectrum counts from the sample's Fermi level, and so lies several eV lower, so it's the distances between the lines here, the substrate's included, that compare with one. A shift is this line less the other, so that a positive one is a higher binding energy. Its initial-state part is the change in the depth of the shell's Kohn–Sham level without a hole, and its final-state part is the rest, which is negative where the hole is better screened. Satellites, multiplets and vibrations are left out.", "method": "Plane-wave PAW DFT in VASP 6.6.1, in r²SCAN, HSE06 and PBEsol, all on that one structure, with a cutoff of 450 eV, real-space projectors, Gaussian smearing of 0.05 eV, the Γ point, and the Coulomb kernel cut off across the vacuum. The PAW files are Al_GW, O, H, Hf_sv_GW and Cl_GW. Each energy is the difference of two self-consistent total energies, with and without the hole (ΔSCF). The hole is spherical and has no spin, and the rest of the core is frozen. The runs have no spin. The electron leaves the slab. Our own classical correction turns the thin slab, with a hole in every cell, into a thick solid with one hole. It treats the hole as a charge in a layered dielectric (after Komsa and Pasquarello, Phys. Rev. Lett. 110, 095505, 2013), whose permittivity is the slab's own answer to a field in r²SCAN. With a hole the bands' fillings are held, with few or no empty bands, so VASP's warnings of too few bands and of their order are expected. The energy is minimised until a step gains under 3 meV, or for at most 16 steps (twice, if those still gain over 30), in PBEsol from the ground state's orbitals, and then in each other functional from the last one's. That aims at the state which grows out of the ground state, though where the hole pulls an empty level down, electrons can drift into it. Charges are Bader's, from critic2, and count the hole's own. They're only a rough guide to a shift, since a hole makes its atom's basin swell, and the border between two atoms of one element moves easily. So a species' gain of Bader electrons overstates what the hole draws from the slab, most of all where its atom is bonded to the surface. A bond here is a distance within about 0.4 Å of the sum of two covalent radii.", "scale": "The calculation gives only differences, so each functional is made to match one measured line of each element, which no shift depends on: Hf 4f7/2 at 14.2 eV from the Fermi level in hafnium (as given by the X-Ray Data Booklet), with HSE06 made to match r²SCAN on HfCl4 gas instead; Cl 2p3/2 at 207.39 eV in HCl gas (as given by Beach, 1985); O 1s at 539.9 eV in H2O gas (as given by Ozaki et al., 2016); Al 2p3/2 at 72.7 eV from the Fermi level in aluminium (as given by Preobrajenski et al., 2021), with HSE06 made to match r²SCAN on AlCl3 gas instead. ", "known_errors": "Our lab check was on OH, water and small molecules on oxides, half of them on TiO₂. r²SCAN missed 14 measured shifts between two lines of one element in one sample by 0.30 eV on average, or 11% of their mean size (HSE06 by 0.31 eV and PBEsol by 0.29 eV), and by 1.1 at most, and had the right sign in 14 of the 14 of 0.2 eV or more. It missed 4 distances between lines of unlike elements by 0.34 eV on average, or 0.16% (HSE06 by 0.26 eV and PBEsol by 0.53 eV), and by 0.5 at most. That met our own marks. It had no case like this one, with such a species on this sort of substrate, so these values' errors may be larger. A transition metal's own line in a compound is less sure: r²SCAN missed 6 measured shifts of Ti, Cr, Fe and Co between gases by 0.45 eV on average, or 18% (HSE06 by 0.30 eV). The scale of Hf and Al is set in a metallic crystal, and carries over to other materials less well. On such scales r²SCAN's binding energies of gases were off from measurements by -0.1 to +0.1 eV for Sn, -1.2 to -0.3 eV for Ti, -1.1 to -0.3 eV for Cr, +0.3 to +0.4 eV for Fe and +0.2 to +0.9 eV for Co (at most 0.3%), and no other element was tested. A distance between such a line and another element's has that error too, and shifts between like compounds should be surer. On the molecules by which we chose the PAW files, r²SCAN's shifts differed on average from those of all-electron PySCF, whose whole core relaxes, by 0.04 eV for Hf (2%; 3 molecules; 0.25 eV in the final-state part alone), 0.09 eV for Cl (3%; 7 molecules; 0.03 eV in the final-state part alone), 0.03 eV for O (2%; 8 molecules; 0.05 eV in the final-state part alone) and 0.15 eV for Al (6%; 6 molecules; 0.09 eV in the final-state part alone). In tests on a few insulators and semiconductors, a line moved by 0.03 eV on average and 0.16 at most with the holes twice as far apart, at the same coverage (21 holes, in PBEsol); by 0.03 eV on average and 0.10 at most with a thicker slab (9 holes, in PBEsol); by 0.01 eV on average and 0.08 at most with a finer k-mesh (15 holes, in PBEsol); by 0.03 eV on average and 0.13 at most with a cutoff of 600 eV and exact projectors (9 holes, in r²SCAN). Between our thin slabs of one compound, the distance of the substrate's own lines from each other varies by up to about 0.4 eV (0.7 in SrTiO₃). No shift of a surface species from a free molecule was checked against measurements, and such a one also has the error of the face's vacuum level. The lines are for this coverage, and include the field of the species in the other cells. In three PBEsol tests outside metals, a quarter of the coverage moved a line by 0.14 to 0.37 eV, or 14 to 27% of the species' change to the vacuum level. A line also depends on its structure: bonds 0.02 Å shorter moved one molecule's Hf 4f by 0.22 eV.", "substrate": {"about": "Its own lines are of a hole on one atom near the clean slab's middle, which is only 4 Å under its outermost atoms, moved by their initial-state shifts to the mean of that element's atoms there.", "binding_energy_eV": {"Al 2p3/2": {"r²SCAN": 77.52, "HSE06": 77.42, "PBEsol": 77.28}, "O 1s": {"r²SCAN": 534.24, "HSE06": 534.16, "PBEsol": 534.34}}, "standard_deviation_of_those_atoms'_levels_in_r²SCAN_eV": {"Al": 0.13, "O": 0.04}, "electronic_permittivity_in_the_slab's_middle_in_r²SCAN": 3.1, "change_of_the_vacuum_level_from_the_clean_face's_in_r²SCAN_eV": 1.31}, "lines": [{"line": "Hf 4f7/2", "atom": "Hf1", "which_is": "Hf in Cl2Hf, bonded to 2 Cl, and to 3 O of the surface", "atoms_like_it_with_itself": 1, "bond_lengths_ang": {"Cl": [2.45, 2.48], "surface O": [1.9, 1.92, 2.18]}, "height_over_the_clean_face's_outermost_heavy_atom_ang": 1.1, "binding_energy_eV": {"r²SCAN": 20.7, "HSE06": 20.68, "PBEsol": 20.32}, "shifts": [{"from": "free HfCl4's Hf bonded to 4 Cl", "eV": {"r²SCAN": -3.57, "HSE06": -3.59, "PBEsol": -3.56}, "initial-state_part_in_r²SCAN_eV": -2.78, "final-state_part_in_r²SCAN_eV": -0.79}], "in_r²SCAN": {"bader_charge_without_and_with_the_hole_e": [2.52, 2.62], "species'_gain_of_bader_electrons_with_the_hole": 0.55, "correction_for_the_hole's_images_already_included_eV": 2.33}}, {"line": "Cl 2p3/2", "atom": "Cl2", "which_is": "Cl in Cl2Hf, bonded to Hf", "atoms_like_it_with_itself": 2, "bond_lengths_ang": {"Hf": [2.48]}, "height_over_the_clean_face's_outermost_heavy_atom_ang": 2.8, "binding_energy_eV": {"r²SCAN": 202.67, "HSE06": 202.67, "PBEsol": 202.7}, "shifts": [{"from": "free HfCl4's Cl bonded to Hf", "eV": {"r²SCAN": -3.46, "HSE06": -3.48, "PBEsol": -3.44}, "initial-state_part_in_r²SCAN_eV": -2.66, "final-state_part_in_r²SCAN_eV": -0.8}], "in_r²SCAN": {"bader_charge_without_and_with_the_hole_e": [-0.72, 0.06], "species'_gain_of_bader_electrons_with_the_hole": 0.23, "range_of_the_like_atoms'_initial-state_shifts_from_this_one_eV": [0.0, 0.24], "correction_for_the_hole's_images_already_included_eV": 2.52}}, {"line": "O 1s", "atom": "O3", "which_is": "surface O bonded to H and 2 Al, and to Hf of the species", "atoms_like_it_with_itself": 1, "bond_lengths_ang": {"H": [0.97], "Al": [1.88, 2.09], "species Hf": [2.18]}, "height_over_the_clean_face's_outermost_heavy_atom_ang": 0.1, "binding_energy_eV": {"r²SCAN": 536.48, "HSE06": 536.44, "PBEsol": 536.44}, "shifts": [{"from": "the substrate's own line", "eV": {"r²SCAN": 2.24, "HSE06": 2.29, "PBEsol": 2.1}, "initial-state_part_in_r²SCAN_eV": 1.79, "final-state_part_in_r²SCAN_eV": 0.45}], "in_r²SCAN": {"bader_charge_without_and_with_the_hole_e": [-1.46, -0.91], "correction_for_the_hole's_images_already_included_eV": 2.25}}, {"line": "O 1s", "atom": "O4", "which_is": "surface O bonded to 2 Al, and to Hf of the species", "atoms_like_it_with_itself": 1, "bond_lengths_ang": {"Al": [1.83, 1.91], "species Hf": [1.92]}, "height_over_the_clean_face's_outermost_heavy_atom_ang": 0.0, "binding_energy_eV": {"r²SCAN": 534.25, "HSE06": 534.19, "PBEsol": 534.37}, "shifts": [{"from": "the substrate's own line", "eV": {"r²SCAN": 0.01, "HSE06": 0.03, "PBEsol": 0.03}, "initial-state_part_in_r²SCAN_eV": 0.12, "final-state_part_in_r²SCAN_eV": -0.11}], "in_r²SCAN": {"bader_charge_without_and_with_the_hole_e": [-1.43, -0.84], "correction_for_the_hole's_images_already_included_eV": 2.25}}, {"line": "O 1s", "atom": "O5", "which_is": "surface O bonded to 2 Al, and to Hf of the species", "atoms_like_it_with_itself": 1, "bond_lengths_ang": {"Al": [1.82, 1.97], "species Hf": [1.9]}, "height_over_the_clean_face's_outermost_heavy_atom_ang": 0.0, "binding_energy_eV": {"r²SCAN": 534.59, "HSE06": 534.52, "PBEsol": 534.69}, "shifts": [{"from": "the substrate's own line", "eV": {"r²SCAN": 0.35, "HSE06": 0.37, "PBEsol": 0.35}, "initial-state_part_in_r²SCAN_eV": 0.5, "final-state_part_in_r²SCAN_eV": -0.15}], "in_r²SCAN": {"bader_charge_without_and_with_the_hole_e": [-1.42, -0.84], "correction_for_the_hole's_images_already_included_eV": 2.25}}], "agreement_of_the_functionals": {"shifts_whose_sign_they_agree_on": 4, "shifts_whose_sign_they_disagree_on": 0, "other_shifts_within_0.1_eV_of_zero_in_one_or_more": 1, "their_mean_span": "0.06 eV, or 3% of the shifts' mean size"}, "clean_face's_top_atoms'_binding_energies_in_r²SCAN_eV": ["O bonded to H and 2 Al, 0.0 Å deep: 535.89", "O bonded to 4 Al, 2.2 Å deep: 534.48"], "structure": {"about": "In Å, with z along the outward normal. The atoms with lines are numbered, and the rest of the species and the slab's nearest atoms follow.", "cell_ang": [[12.576, 0.0, 0.0], [-6.288, 10.891, 0.0], [0.0, 0.0, 20.0]], "atoms": ["Hf1 0.00 0.00 0.00", "Cl2 1.24 -1.26 1.74", "O3 1.82 -0.61 -1.04", "O4 -0.03 1.56 -1.13", "O5 -1.07 -1.15 -1.07", "Cl -1.60 0.79 1.68", "H 2.34 -1.04 -0.34", "Al -0.67 -2.67 -2.01", "Al -1.54 2.00 -2.04", "Al 2.95 0.51 -2.04", "Al 1.14 2.55 -2.27", "Al -2.47 -0.60 -2.35", "Al 2.05 -2.18 -2.40", "H -2.68 0.81 -0.23", "H -3.46 -1.33 -0.25", "H 1.10 -2.94 -0.24", "O -0.45 2.96 -3.26", "O 3.41 -2.65 -1.14", "O 2.52 1.98 -1.11", "O -2.04 -2.19 -3.25", "O -3.63 -1.56 -1.16", "O 0.90 4.01 -1.13", "O -2.70 0.89 -1.19", "O 3.21 -0.98 -3.26", "O 0.89 -3.08 -1.17", "O -1.29 0.55 -3.28", "O 1.55 0.93 -3.24", "O 4.46 -0.01 -1.17", "O 0.46 -1.69 -3.25", "O -1.79 -3.78 -1.12"]}, "run_times": ["the ground state of a slab in VASP, in PBEsol and then r²SCAN and then HSE06, with its answer to a field (155 atoms): 3,431 s on 16 vCPUs (Intel Xeon).", "a core hole of a slab in VASP, in PBEsol and then r²SCAN and then HSE06, 5 runs (155 atoms): 776 to 1,741 s each on 16 vCPUs (AMD EPYC, Intel Xeon)."]}